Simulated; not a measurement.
{"formula": "Na[B(OH)3][B3O3F2(OH)2]", "space_group": "P-1", "property": "spin–orbit splittings at the band edges", "method": {"name": "r²SCAN with spin–orbit coupling", "program": "dft", "known_error": "In our tests on 11 semiconductors with no atom heavier than tellurium, r²SCAN's split-off energies were typically 5% under the measured ones (in Carrier and Wei, arXiv:cond-mat/0403409), while its gaps are usually too narrow, and its spin splittings have had only one test against measurement (Sakano et al., arXiv:1205.3005)."}, "notes": ["The bands, and so the gap, were made self-consistent with spin–orbit coupling, with no atom moved.", "The crystal has an inversion, which with time reversal keeps every level twofold, so no band's spins are split.", "Coordinates of k are in the reciprocal axes of the conventional cell.", "The remaining notes are on the crystal's structure and ground state.", "The gap in r²SCAN is typically 20 to 30% too narrow, by our tests."], "structure": {"cell": {"a": 6.695, "b": 8.006, "c": 8.204, "alpha": 114.42, "beta": 92.39, "gamma": 91.92}, "sites": [["Na", "2i", 0.238, 0.3736, 0.4227], ["H", "2i", 0.2347, 0.9846, 0.1888], ["H", "2i", 0.2301, 0.3764, 0.0976], ["H", "2i", 0.2363, 0.3726, 0.7681], ["H", "2i", 0.2655, 0.6841, 0.9243], ["H", "2i", 0.2703, 0.8477, 0.3804], ["B", "2i", 0.2424, 0.0317, 0.9729], ["B", "2i", 0.2438, 0.1174, 0.7232], ["B", "2i", 0.2553, 0.629, 0.1382], ["B", "2i", 0.271, 0.7915, 0.6684], ["O", "2i", 0.2147, 0.0846, 0.1499], ["O", "2i", 0.2278, 0.1639, 0.9059], ["O", "2i", 0.2396, 0.253, 0.6645], ["O", "2i", 0.2408, 0.4958, 0.2006], ["O", "2i", 0.2534, 0.5789, 0.9569], ["O", "2i", 0.2608, 0.9385, 0.6092], ["O", "2i", 0.2716, 0.8124, 0.2505], ["O", "2i", 0.2846, 0.8574, 0.8624], ["F", "2i", 0.1001, 0.6674, 0.5982], ["F", "2i", 0.4347, 0.6837, 0.5961]], "relaxed_in": "r²SCAN", "starting_structure": "a calculated one from the Open Quantum Materials Database"}, "values": {"r²SCAN_gap_without_the_coupling_eV": 6.9, "r²SCAN_gap_with_the_coupling_eV": 6.9, "valence_top_at": "zone-boundary point k = (0, 0, 0.5)", "conduction_bottom_at": "Γ", "valence_spin_splitting_meV": 0, "valence_spin_splitting_coefficient_α_eV_Å": 0, "conduction_spin_splitting_meV": 0, "conduction_spin_splitting_coefficient_α_eV_Å": 0}, "ground_state": {"method": "r²SCAN", "program": "dft", "energy_above_hull_meV_per_atom": 0, "magnetic_order": "none"}, "notes_on_the_results": {"notes": ["Without the coupling, neither edge is a threefold level that lies clear of the other bands, so no split-off energy is given."]}, "run_times": {"this_property": ["r²SCAN+SOC single point with band energies (40 atoms, 36 k-points, with a search for the band edges over many further k-points): 28 s on 16 vCPUs (Intel Xeon)."]}}